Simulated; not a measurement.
{"formula": "CsSc(SeO3)2", "space_group": "Pnma", "property": "Bader charges", "method": {"name": "r²SCAN, with Bader's analysis of the density", "program": "our DFT code", "known_error": "In our tests on over 100 crystals, our DFT code's and VASP's mean charges of an element differed by 0.01 e in the median, and by about 0.3 e at most, in perchlorates, where our DFT code's match a calculation with all the electrons."}, "notes": ["Sites are numbered by element in the order of the structure's list, and are given only where an element's atoms differ by 0.05 e or more.", "A Bader charge is not an oxidation state: in a salt it's usually smaller, and in an alloy it also counts how the atoms share the space.", "Our own script averages the atoms' charges, and gives any maximum of the density on a bond between two like atoms of a non-metal or metalloid to those atoms.", "The remaining notes are on the crystal's structure and ground state.", "The gap in r²SCAN is typically 20 to 30% too narrow, by our tests."], "structure": {"cell": {"a": 17.629, "b": 5.629, "c": 7.015}, "sites": [["Cs", "4c", 0.1064, 0.25, 0.1299], ["Sc", "4c", 0.3705, 0.25, 0.1465], ["Se", "4c", 0.0314, 0.25, 0.6091], ["Se", "4c", 0.2505, 0.25, 0.5844], ["O", "4c", 0.315, 0.25, 0.405], ["O", "4c", 0.4348, 0.25, 0.8848], ["O", "8d", 0.0524, 0.0139, 0.7518], ["O", "8d", 0.1953, 0.0164, 0.5209]], "relaxed_in": "r²SCAN", "starting_structure": "a measured one from the Crystallography Open Database"}, "values": {"mean_charges_e": {"Cs": 0.9, "Sc": 2.18, "Se": 2.06, "O": -1.2}, "charges_of_unlike_sites_e": {"Se1": 2.02, "Se2": 2.1}, "mean_basin_volumes_Å3": {"Cs": 35.7, "Sc": 8.5, "Se": 15.4, "O": 16.3}}, "ground_state": {"method": "r²SCAN", "program": "our DFT code", "energy_above_hull_meV_per_atom": 0, "magnetic_order": "none"}, "run_times": {"this_property": ["Our DFT code, r²SCAN single point with Bader charges (40 atoms, 72 k-points): 32 s on 16 vCPUs (AMD EPYC)."]}}